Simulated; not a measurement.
{"defect": "a dangling bond on Si, backed by two Si and one O", "passivant": "B in place of the Si", "place": "0.4 Å into the Si from interface 4, the lower (001) face of Si under SiO₂", "stack": "La-doped HfO₂/SiO₂ on Si(001)", "series": ["one dangling bond's passivants (at H117, a dangling bond on Si, backed by two Si and one O) in a stack of La-doped HfO₂/SiO₂ on Si(001), by the passivant"], "model": "The clean cell has 287 atoms and is 10.9 × 10.9 Å in the plane. It repeats 16 Å of Si, 6 Å of amorphous SiO₂, 11 Å of amorphous HfO₂ and 6 Å of amorphous SiO₂, with no vacuum. The cell is a periodic stack of 16 Å of Si(001), at its own r²SCAN lattice in the plane, and 11 Å of amorphous HfO₂, of about 9.0 g/cm³, with 6 Å of amorphous SiO₂ between them on each side. Two La atoms (1.7×10¹⁴ cm⁻²) lie at each interface of the SiO₂ with the HfO₂, as a dipole layer. The channel's two faces have 24 Si–O and 4 Si–H bonds, and 2 Si–Si between their own atoms. The film has just enough oxygen to close every shell. The learned potentials NEP89 and PET-MAD melted the film and cooled it over about 160 ps, with restraints that kept the faces' chosen bonds, the layers and a small dipole, and kept it from crystallising. It was chosen from several such quenches for a clean gap and a weak field in the channel, in r²SCAN. r²SCAN made and undid 24 defects in it, to let it settle, and relaxed its atoms and its period. A real interface has many local structures, and this is only one model.", "method": "Plane-wave PAW DFT in our DFT code, with waves that fade out about a cutoff of 510 eV and end at 561, the one k-point (¼, ¼, ¼) and 0.01 eV of Gaussian smearing. The meta-GGA r²SCAN and the screened hybrid HSE06 each relaxed all the atoms, at a fixed lattice. The learned potential PET-MAD, which knows no charge, relaxed 10 starts of the bare defect and 14 with the passivant, and proposed their forms. Rough neutral single points, and then the relaxed states' orbitals, suggested which charges could be stable with the Fermi level between about -1.6 and 2.7 eV on HSE06's scale below. No charge past ±4 was tried, nor past ±2 in a cell that differs from the clean one only by an O atom or an added H. r²SCAN relaxed the likeliest forms, and any that were built by rule, with the charge +1, 0 or −1 when bare and +2, +1, 0, −1 or −2 with the passivant. HSE06 relaxed the lowest of them, and further starts. Each charge's lowest state was then solved again with a free spin and a search for lower electronic states. A charge counts only if it stays at the defect, and its periodic images are removed by this study's own solution of Komsa and Pasquarello's model for layered dielectrics. The single points are only of the charges that HSE06 holds. So small a cell can't show a shallow level. A layer's band edges are calculated apart, in the same functional on a k-mesh, and lined up by the potential at its inner atoms. They are the bulk material's, and lack a thin layer's confinement, though a monolayer's are those of the lone sheet. A crystal's have r²SCAN's shift from spin–orbit coupling, which nothing else has, and a glass's lie in the tails of its bands. No energy has vibrations or temperature.", "known_errors": "Against 10 measured activation energies of H₂'s reaction with dangling bonds and of the H's loss, with zero-point terms, HSE06 was 0.35 eV off on average (16% of their size). That missed our marks, but beat predicting no change between like cases. The others' mean misses were: HISS 0.36 eV (17%), r²SCAN 0.39 eV (18%). At the Si and Ge of a channel, its barriers counted from H₂ in the gas were on average 0.33 eV too low (21%), and its energies to free an H atom 0.48 eV too high (18%). Some of the measured barriers count from H₂ dissolved in the oxide, which could move that first error by 0.1 eV (6%) either way. Those are all in Si, SiGe, SiC or SiO₂, and no other material's, passivant's or step's energy was checked. r²SCAN's anharmonic X–H stretches were on average 2.6% from 12 measured ones, some of them on free surfaces. That failed our check, as it did no better between like cases than predicting no change. Against 10 measured levels of dangling bonds at Si and SiC under SiO₂, HSE06 was 0.58 eV off on average (28% of the gap). That failed our check, as it did no better between like cases than predicting no change. On Si its +1/0 levels were on average 0.31 eV too low (28%), and its 0/−1 levels 0.13 eV too high (12%). On SiC those of a C adatom over a second-layer C, which may not be the measured centre, were 2.01 eV too high (62%). Against 46 measured levels of main-group defects in bulk crystals, placed in the middle of such stacks' channels, HSE06 gave a value for 43, and was 0.13 eV off on average (7% of the gap). That missed our marks, but beat predicting no change between like cases. Against 24 measured levels of transition metals placed likewise, HSE06 was 0.18 eV off on average (13% of the gap). That passed our check. Against 9 measured levels in insulators, which are less surely assigned, HSE06 gave a value for 7, and was 0.54 eV off on average (8% of the insulator's calculated gap), mostly too low. That missed our marks, but beat predicting no change between like cases. Against 36 measured valence offsets at insulators, HSE06 was 0.73 eV off on average (36% of their size), mostly too low. That missed our marks, but beat predicting no change between like cases. HSE06's isotropic hyperfine couplings were a median of 22% from 9 measured ones. That missed our marks, but beat predicting no change between like cases. A 4×4 k-mesh moved r²SCAN's formation energies of seven defects by up to 0.03 eV (about 1%) in a stack on Si that is 12 Å wide, and a Si vacancy's by 0.18 eV (about 5%) in one of 11 Å. The search for forms had one round unless the method says two, and it can miss a lower one, above all in a glass. After one round, a harder search put some charge over 0.1 eV lower in r²SCAN in 18 of 70 random defects, by 0.55 eV on average (19% of those formation energies) and up to 1.3. After two, a third round did so in 8 of 50 others, by 0.47 eV on average (23% of those formation energies) and up to 1.0. A state with fewer than two unpaired electrons had our DFT code's light search for lower electronic states, and its standard one lowered none of 180 such states. In 139 defects, VASP's r²SCAN levels on the same structures differed by 0.02 eV on average (0.8% of the first layer's HSE06 gap). In 73 cases drawn at random, a wider search from another seed found a passivated form over 0.1 eV lower in r²SCAN for 21, by up to 3.44 eV (74% of its binding energy). In 69 cases, VASP's r²SCAN binding energy on the same structures differed by 0.03 eV on average (0.5%).", "notes": ["Bare: At a level outside the gap of Si, one of the two charges would in time give its carrier to those bands. It stays at the defect here, since this thin cell's gap is wider or its own atoms hold it.", "With the passivant: Other charges were tried only in r²SCAN, which gave none that HSE06 took up. This cell can't show a shallow level."], "conventions": "Edges, levels and orbitals count from each functional's own valence edge of Si, where that layer comes nearest to the bare defect. A built-in field makes that edge vary with depth, which moves any energy that changes the charge. A binding energy is what it takes to remove the passivant, and a reaction energy is negative where passivation gives energy off. A solid element has its r²SCAN structure, a dense k-mesh, and no spin unless it's Cr, Mn, Fe, Co or Ni. An energy at an edge or at mid-gap has the Fermi level there in Si, and each defect in its lowest held charge. Atoms keep their numbers in the clean stack, added ones follow those, and z runs across the layers. Each near atom is at its periodic image nearest the defect, so a bond may cross the cell's edge. An IAO charge is an atom's charge in our DFT code's intrinsic atomic orbitals.", "band_edges_eV": {"HSE06": {"Si": {"valence": 0.0, "conduction": 1.13}, "amorphous HfO₂": {"valence": -2.75, "conduction": 2.8}, "amorphous SiO₂": {"valence": -3.7, "conduction": 3.78}}, "HISS": {"Si": {"valence": 0.0, "conduction": 1.41}, "amorphous HfO₂": {"valence": -3.14, "conduction": 3.22}, "amorphous SiO₂": {"valence": -4.2, "conduction": 4.35}}, "TASK": {"Si": {"valence": 0.0, "conduction": 1.0}, "amorphous HfO₂": {"valence": -2.48, "conduction": 2.83}, "amorphous SiO₂": {"valence": -3.46, "conduction": 5.03}}, "r²SCAN": {"Si": {"valence": 0.0, "conduction": 0.76}, "amorphous HfO₂": {"valence": -2.26, "conduction": 2.18}, "amorphous SiO₂": {"valence": -3.11, "conduction": 3.26}}, "G₀W₀ from HSE06, in the bulk crystal, on HSE06's scale, with no like correction to the defect's levels": {"known_error": "G₀W₀'s edges aren't shown to be better than the hybrids'. It has no vertex terms or vibrations, its gap of Si is 1.41 eV, or 26% over the 1.12 measured at room temperature, and a start from r²SCAN made seven crystals' gaps 6 to 15% narrower.", "Si": {"valence": -0.55, "conduction": 0.86}}}, "reaction_energy_at_mid-gap_eV": {"exchanging atoms with α-rhombohedral B and Si": {"HSE06": -0.15, "HISS": -0.1, "r²SCAN": -0.1}}, "effect on the gap of Si": {"bare, it has a deep level in the gap; with the passivant, it is neutral across the gap": ["HSE06", "HISS"], "bare, it is neutral across the gap; with the passivant, it is neutral across the gap": ["r²SCAN"]}, "lowest_held_charges_as_the_Fermi_level_rises_through_that_gap": {"bare": {"HSE06": ["+1", "0"], "HISS": ["+1", "0"], "TASK": ["0", "−1"], "r²SCAN": ["0"]}, "passivated": {"HSE06": ["0"], "HISS": ["0"], "r²SCAN": ["0"]}}, "charge_transition_levels_eV": {"bare": {"+1/0": {"HSE06": 0.26, "HISS": 0.38, "TASK": -0.22, "r²SCAN": -0.01}, "0/−1": {"HSE06": 1.13, "HISS": 1.51, "TASK": 0.81, "r²SCAN": 0.89}}, "passivated": "No deep level was found."}, "agreement_of_the_functionals": {"all_give_the_reaction_with_the_elements_one_sign": true, "all_give_one_effect_on_the_gap": false}, "bare_at_mid-gap_in_HSE06": [{"charge": "0", "net_spin_moment_mu_B": 1, "atoms": [{"atom": "Si7", "bonds_angstrom": {"O110": 1.658, "Si16": 2.361, "Si15": 2.364}, "bond_angles_degrees": [107.3, 109.0, 112.5], "iao_charge": 0.54, "iao_charge_in_the_clean_stack": 0.69}], "largest_move_of_a_host_atom_angstrom": {"within 5 Å": 0.04, "beyond": 0.01}, "hirshfeld_spins": {"Si7": 0.6}, "hyperfine_couplings_MHz": [{"atom": "Si7", "isotope": "Si-29", "isotropic": -483.0, "principal_values": [-613.7, -419.3, -415.9]}, {"atom": "Si15", "isotope": "Si-29", "isotropic": -41.1, "principal_values": [-55.4, -34.9, -32.9]}, {"atom": "O110", "isotope": "O-17", "isotropic": -36.2, "principal_values": [-51.7, -28.9, -28.1]}, {"atom": "Si16", "isotope": "Si-29", "isotropic": -37.3, "principal_values": [-48.5, -32.6, -30.7]}], "localised_orbitals": [{"eV": -0.2, "spin": "up", "filling": 1.0, "share_on_the_near_atoms": 0.47, "largest_shares": {"Si7": 0.22, "Si16": 0.05, "Si15": 0.04}}, {"eV": -0.15, "spin": "up", "filling": 1.0, "share_on_the_near_atoms": 0.48, "largest_shares": {"Si7": 0.21, "Si15": 0.06, "Si16": 0.03, "Si20": 0.03}}], "included_correction_for_periodic_images_eV": 0.0}], "passivated_in_HSE06": [{"charge": "0", "net_spin_moment_mu_B": 0, "atoms": [{"atom": "B288", "bonds_angstrom": {"O110": 1.351, "Si15": 2.075, "Si16": 2.079}, "bond_angles_degrees": [115.0, 116.6, 125.4], "iao_charge": 0.05}], "new_bonds_angstrom": {"Si15–B288": 2.08, "Si16–B288": 2.08, "O110–B288": 1.35}, "largest_move_of_a_host_atom_angstrom": {"within 5 Å": 0.47, "beyond": 0.32}, "included_correction_for_periodic_images_eV": 0.0, "near_atoms_angstrom": {"B288": [0.0, 0.0, 0.0], "O110": [-0.8, -0.84, -0.7], "Si15": [-0.85, 1.79, 0.63], "Si16": [1.7, -0.88, 0.81], "Si2": [-1.88, -2.06, -0.34], "Si20": [-2.15, 0.5, 2.23], "Si21": [0.5, -2.41, 2.17], "Si12": [-3.48, -0.95, 0.98], "Si31": [-0.84, -0.98, 3.51], "Si23": [0.48, 3.12, 2.09], "Si24": [3.18, 0.41, 2.12], "Si6": [2.95, -2.45, -0.42], "Si13": [-0.71, -3.84, 0.63], "O112": [-2.53, -2.54, -1.72], "Si4": [-2.64, 2.97, -0.58], "O108": [-3.6, 1.7, -0.95], "O109": [1.96, -3.61, -1.0]}}], "charges_tried_and_not_held_with_the_passivant": {"r²SCAN": {"+2": "a hole lay in the stack's own filled states, wholly or in part", "+1": "a hole lay in the stack's own filled states, wholly or in part", "−1": "an electron lay in the stack's own empty states, wholly or in part", "−2": "an electron lay in the stack's own empty states, wholly or in part"}}, "run_times": ["r²SCAN relaxation in our DFT code, 19 runs (286 to 287 atoms): 161 to 1,990 s each on 16 vCPUs (AMD EPYC, Intel Xeon).", "search of the defect's forms with the learned potential PET-MAD, 2 runs (286 atoms): 184 to 332 s each on 16 vCPUs (AMD EPYC).", "r²SCAN single point with a search for lower states in our DFT code, 5 runs (286 to 287 atoms): 214 to 607 s each on 32 vCPUs (AMD EPYC, Intel Xeon).", "r²SCAN rough single points on the proposed forms in our DFT code, 3 runs (286 atoms): 106 to 327 s each on 16 vCPUs (AMD EPYC, Intel Xeon).", "HSE06 relaxation in our DFT code, 2 runs (286 to 287 atoms): 473 to 1,254 s each on 32 vCPUs (AMD EPYC, Intel Xeon).", "HSE06 single point with a search for lower states in our DFT code, 4 runs (286 to 287 atoms): 69 to 79 s each on one H200.", "HSE06 relaxation in our DFT code, 3 runs (286 atoms): 23 to 38 s each on one H200.", "HISS single point with a search for lower states in our DFT code, 4 runs (286 to 287 atoms): 90 to 105 s each on one H200.", "TASK single point with a search for lower states in our DFT code, 4 runs (286 to 287 atoms): 188 to 479 s each on 32 vCPUs (AMD EPYC).", "HSE06 single point with a search for lower states in our DFT code (286 atoms): 2,735 s on 60 vCPUs (AMD EPYC).", "HISS single point with a search for lower states in our DFT code (286 atoms): 133 s on one H100.", "r²SCAN relaxation in our DFT code (287 atoms): 22 s on one H100."]}